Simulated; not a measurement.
{"formula": "CsNiF3", "space_group": "P6_3/mmc", "property": "phonon spectrum", "method": {"name": "harmonic phonons by finite displacements in r²SCAN+U", "program": "The DFT code for the forces and phonopy 4.13 for the interpolation, with our own scripts for the force constants and sums", "known_error": "In our tests of r²SCAN on magnetic insulators, mostly with a U, the highest optical frequency at Γ, without any longitudinal shift, was typically 1% from the measured one and at worst 35% (17 crystals), and the entropy, which lacks the spins' part, up to 22% too low (4)."}, "notes": ["The force constants are from frozen waves at 4 distinct wavevectors, on a superlattice that is at least 10 Å across.", "The LO–TO splitting is from Born charges and ε∞ found by perturbation theory with PBEsol+U, on the crystal as relaxed in PBEsol+U, with a U of 6.2 eV on Ni, so the longitudinal modes and the highest frequency are less sure than the rest.", "The sums over the modes are given whether or not the crystal survives to each temperature, and leave out anharmonicity, thermal expansion and the spins' part.", "An instability between the calculated wavevectors could be missed, as could a weak one to a uniform strain.", "The Debye temperature is that of a Debye spectrum with the same mean frequency, and can lie far from the usual one, which rests on the sound waves.", "The dispersion's lines are in the reciprocal axes of the conventional cell, and run from Γ up to the wave that doubles the primitive cell. A point with * is interpolated, which is least sure for the lowest branches, and can make a real mode imaginary. At ζ = 0 the longitudinal modes have their shift for that direction.", "The remaining notes are on the crystal's structure and ground state.", "In our tests on five chlorides and bromides, the gap in r²SCAN with a U was up to 1.5 eV too narrow. We have tested no fluoride, whose gap may be several eV too narrow.", "r²SCAN+U can choose the wrong magnetic order, or give one to a crystal that really has none."], "caution": "The crystal's structure or ground state is in some doubt; see the notes after the results.", "structure": {"cell": {"a": 6.24, "c": 5.216}, "sites": [["Cs", "2c", "1/3", "2/3", 0.25], ["Ni", "2a", 0, 0, 0], ["F", "6h", 0.8578, 0.7156, 0.25]], "relaxed_in": "r²SCAN+U (U = 2.4 eV on Ni)", "starting_structure": "a calculated one from the Materials Project"}, "values": {"has_imaginary_modes": false, "highest_frequency_cm-1": 460, "optical_frequencies_at_gamma_cm-1": [36, 42, 71, 71, 91, 91, 104, 162, 162, 177, 206, 206, 241, 241, 254, 254, 289, 315, 315, 329, 329, 334, 375, 408, 408, 441, 460], "frequencies_at_zone_boundary_cm-1": {"M": [24, 31, 37, 42, 55, 66, 86, 87, 93, 113, 163, 164, 184, 207, 221, 241, 241, 254, 268, 287, 315, 315, 327, 334, 348, 375, 409, 441, 449, 457], "L": [39, 39, 54, 54, 72, 72, 98, 98, 100, 100, 153, 153, 188, 188, 243, 243, 253, 253, 276, 276, 289, 289, 375, 375, 387, 387, 410, 410, 426, 426], "A": [49, 49, 50, 50, 50, 50, 100, 100, 100, 100, 146, 146, 192, 192, 243, 243, 243, 243, 276, 276, 276, 276, 376, 376, 376, 376, 419, 419, 442, 442]}, "dispersion_cm-1": {"(ζ, 0, 0)": {"ζ = 0": [0, 0, 0, 36, 42, 71, 71, 91, 104, 119, 162, 162, 177, 206, 206, 241, 241, 254, 267, 289, 315, 315, 329, 329, 334, 375, 408, 441, 456, 460], "ζ = 1/4*": [15, 25, 34, 40, 48, 65, 69, 92, 109, 110, 163, 163, 181, 206, 213, 241, 241, 254, 268, 288, 315, 315, 328, 334, 338, 375, 409, 441, 454, 458], "ζ = 1/2": [24, 31, 37, 42, 55, 66, 86, 87, 93, 113, 163, 164, 184, 207, 221, 241, 241, 254, 268, 287, 315, 315, 327, 334, 348, 375, 409, 441, 449, 457]}, "(ζ, ζ, 0)": {"ζ = 0": [0, 0, 0, 36, 42, 71, 71, 91, 104, 119, 162, 162, 177, 206, 206, 241, 241, 254, 267, 289, 315, 315, 329, 329, 334, 375, 408, 441, 456, 460], "ζ = 1/3*": [25, 34, 34, 54, 60, 60, 87, 87, 87, 113, 164, 164, 185, 214, 214, 241, 241, 262, 262, 287, 315, 315, 333, 336, 336, 375, 434, 434, 441, 452], "ζ = 1/2": [24, 31, 37, 42, 55, 66, 86, 87, 93, 113, 163, 164, 184, 207, 221, 241, 241, 254, 268, 287, 315, 315, 327, 334, 348, 375, 409, 441, 449, 457]}, "(0, 0, ζ)": {"ζ = 0": [0, 0, 0, 42, 66, 71, 71, 91, 91, 104, 162, 162, 177, 206, 206, 241, 241, 254, 254, 289, 315, 315, 329, 329, 375, 408, 408, 432, 441, 460], "ζ = 1/4*": [21, 21, 44, 46, 67, 67, 91, 91, 113, 118, 133, 133, 169, 226, 226, 245, 245, 257, 258, 258, 298, 298, 348, 348, 394, 399, 399, 434, 436, 454], "ζ = 1/2": [49, 49, 50, 50, 50, 50, 100, 100, 100, 100, 146, 146, 192, 192, 243, 243, 243, 243, 276, 276, 276, 276, 376, 376, 376, 376, 419, 419, 442, 442]}}, "density_of_states": {"bin_width_cm-1": 25, "percent_of_modes": [1, 10, 10, 7, 5, 4, 4, 2, 3, 11, 7, 6, 3, 4, 4, 6, 4, 7, 2]}, "mean_frequency_cm-1": 222, "mean_frequency_by_element_cm-1": {"Cs": 58, "Ni": 235, "F": 273}, "debye_temperature_of_the_mean_frequency_K": 427, "widest_gap_cm-1": 12, "branch_groups": [{"branches": 22, "range_cm-1": [0, 315], "kinetic_energy_percent": {"F": 54, "Cs": 27, "Ni": 18}}, {"branches": 8, "range_cm-1": [327, 460], "kinetic_energy_percent": {"F": 76, "Ni": 24}}], "zero_point_energy_meV_per_atom": 41.4, "vibrational_free_energy_meV_per_atom": {"50 K": 40, "100 K": 36, "200 K": 18, "298 K": -10, "600 K": -135, "1000 K": -360}, "vibrational_entropy_J_per_K_mol_atoms": {"50 K": 5.0, "100 K": 11.6, "200 K": 22.8, "298 K": 31.2, "600 K": 47.5, "1000 K": 60.0}, "isochoric_heat_capacity_J_per_K_mol_atoms": {"50 K": 6.8, "100 K": 12.7, "200 K": 19.5, "298 K": 22.1, "600 K": 24.2, "1000 K": 24.7}, "isochoric_specific_heat_at_298_K_J_per_g_K": 0.445, "mean_on_site_force_constant_N_per_m": {"Cs": 32, "Ni": 254, "F": 96}, "rms_displacement_along_one_axis_at_298_K_Å": {"Cs": 0.161, "Ni": 0.117, "F": 0.136}, "rms_displacement_along_one_axis_at_0_K_Å": {"Cs": 0.05, "Ni": 0.046, "F": 0.066}, "rms_displacement_by_axis_at_298_K_Å": {"Cs": {"c": 0.201, "perpendicular to c": 0.136}, "Ni": {"c": 0.11, "perpendicular to c": 0.121}, "F": {"c": 0.134, "perpendicular to c": 0.137}}}, "ground_state": {"method": "r²SCAN+U", "program": "dft", "energy_above_hull_meV_per_atom": 8, "magnetic_order": "ferromagnetic", "kind_of_order_is_decided_in_this_method": false}, "notes_on_the_results": {"notes": ["The optical frequencies at Γ are without the shift of the longitudinal modes, which takes none above the highest.", "The zone's boundary is listed only where a wave doubles the cell. The softest mode there has 47% of its kinetic energy on Ni and 45% on F, and moves the atoms mostly along c.", "The forces are those of its calculated ferromagnetic order at 0 K.", "The remaining notes are on the crystal's structure and ground state.", "The crystal lies 8 meV per atom above another structure of this formula, one from the Materials Project in space group R-3m.", "The magnetic order is undecided, since the lowest states are too close to rank with confidence."]}, "run_times": {"this_property": ["r²SCAN+U single point (10 atoms, 96 k-points, spin-polarised): 16 s on 4 vCPUs (AMD EPYC).", "r²SCAN+U single point, 19 runs (spin-polarised): from 13 s (10 atoms, 96 k-points) to 33 s (20 atoms, 48 k-points) on 16 vCPUs (AMD EPYC), summing to 7.0 min.", "PBEsol+U single point, 2 runs (10 atoms, spin-polarised): 7 s (80 k-points) and 15 s (252 k-points) on 4 vCPUs (Intel Xeon).", "PBEsol+U relaxation (10 atoms, 80 k-points, spin-polarised, 6 steps): 17 s on 4 vCPUs (Intel Xeon).", "PBEsol+U single point with band energies, 2 runs (10 atoms, 252 k-points, spin-polarised): 20 s (bands at 60 k-points) and 21 s (bands at 18 k-points) on 4 vCPUs.", "PBEsol+U DFPT permittivity and Born charges with their ground state (10 atoms, 80 k-points, further k-points of its own for the field's response, spin-polarised): 11 s on 16 vCPUs (AMD EPYC).", "phonopy, phonon spectrum and thermal properties from given force constants (10 atoms): 2 s on 4 vCPUs (Intel Xeon).", "phonopy, phonon density of states from given force constants (10 atoms): 2 s on 4 vCPUs (Intel Xeon).", "phonopy, phonon dispersion from given force constants (10 atoms): 1 s on 4 vCPUs (Intel Xeon).", "Together these used 2.0 vCPU-hours."]}}